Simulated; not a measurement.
{"formula": "Y2Te3", "space_group": "R-3", "property": "spin–orbit splittings at the band edges", "method": {"name": "r²SCAN with spin–orbit coupling", "program": "dft", "known_error": "In our tests on 11 semiconductors with no atom heavier than tellurium, r²SCAN's split-off energies were typically 5% under the measured ones (in Carrier and Wei, arXiv:cond-mat/0403409), while its gaps are usually too narrow, and its spin splittings have had only one test against measurement (Sakano et al., arXiv:1205.3005)."}, "notes": ["The bands, and so the gap, were made self-consistent with spin–orbit coupling, with no atom moved.", "The crystal has an inversion, which with time reversal keeps every level twofold, so no band's spins are split.", "Coordinates of k are in the reciprocal axes of the conventional cell.", "The remaining notes are on the crystal's structure and ground state.", "The gap in r²SCAN+rVV10 is typically 20 to 30% too narrow, by our tests.", "With spin–orbit coupling a gap in r²SCAN+rVV10 is usually too narrow, so it needn't be nearer the real one than the gap without."], "caution": "The crystal's structure or ground state is in some doubt; see the notes after the results.", "structure": {"cell": {"a": 7.543, "c": 21.632}, "sites": [["Y", "3a", 0, 0, 0], ["Y", "3b", 0, 0, 0.5], ["Y", "6c", 0, 0, 0.1758], ["Te", "18f", 0.0048, 0.3471, 0.7513]], "relaxed_in": "r²SCAN+rVV10", "starting_structure": "a calculated one from the Open Quantum Materials Database"}, "values": {"r²SCAN_gap_without_the_coupling_eV": 1.27, "r²SCAN_gap_with_the_coupling_eV": 0.98, "valence_top_at": "Γ", "conduction_bottom_at": "zone-boundary point k = (0, 0.5, 1)", "valence_split_off_energy_eV": 0.91, "valence_spin_splitting_meV": 0, "valence_spin_splitting_coefficient_α_eV_Å": 0, "conduction_spin_splitting_meV": 0, "conduction_spin_splitting_coefficient_α_eV_Å": 0}, "ground_state": {"method": "r²SCAN+rVV10", "program": "dft", "energy_above_hull_meV_per_atom": 24, "magnetic_order": "none"}, "notes_on_the_results": {"notes": ["Without the coupling, the valence edge at Γ has three levels within 133 meV. With it, the second pair of levels there lies 86 meV lower than the first, and the third 956 meV lower. That fits one threefold level which the crystal field has split, with a split-off energy of 906 meV, though the levels' orbitals weren't examined.", "Without the coupling, the conduction edge isn't a threefold level that lies clear of the other bands, so it gets no split-off energy.", "The remaining notes are on the crystal's structure and ground state.", "The crystal lies 24 meV per atom above another structure of this formula, one from the Materials Project in space group Fddd."]}, "run_times": {"this_property": ["r²SCAN single point, 2 runs (10 atoms): 6 s (3×3×3 k-mesh) and 12 s (100 k-points) on 4 vCPUs (AMD EPYC).", "r²SCAN single point with band energies, 3 runs (10 atoms, 3×3×3 k-mesh): from 8 s (bands at 15 k-points) to 29 s (bands at 51 k-points) on 4 vCPUs, summing to 46 s.", "r²SCAN+SOC single point with band energies (10 atoms, 3×3×3 k-mesh, with a search for the band edges over many further k-points): 14 s on 16 vCPUs (AMD EPYC).", "Together these used 8.0 vCPU-minutes."]}}